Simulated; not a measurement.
{"formula": "Na2O2", "space_group": "P-62m", "property": "Raman spectrum", "method": {"name": "harmonic modes at Γ, from force constants, Born charges and Raman tensors by perturbation theory in r²SCAN, with Placzek's formula for a powder's areas at 532 nm and 300 K, off resonance", "program": "The DFT code, with our own scripts for the modes, their symmetries and their areas", "known_error": "In our tests on 40 insulators, half of 110 measured Raman lines were met within 1.4%, and nine in ten within 7%; the line of largest area was the one that is measured strongest in 8 of 10 crystals (whose spectra we took from memory), and no efficiency was set against a measured one."}, "notes": ["Strongest means of largest area. Widths aren't calculated, and a narrow line may stand taller.", "Only a few kinds of bond are examined in naming a mode's motion, so it may also stretch others.", "Polar modes are given at their transverse frequencies, with only the Raman area that is scattered within about 15 cm⁻¹ of those. Their longitudinal and oblique waves scatter at other frequencies, and are left out of the lines, the total and the shares.", "Stability away from Γ wasn't calculated.", "The remaining notes are on the crystal's structure and ground state.", "The gap in r²SCAN is typically 20 to 30% too narrow, by our tests."], "caution": "Some of these results are doubtful; see the notes after them.", "structure": {"cell": {"a": 6.156, "c": 4.435}, "sites": [["Na", "3f", 0.2999, 0, 0], ["Na", "3g", 0.6343, 0, 0.5], ["O", "2e", 0, 0, 0.3289], ["O", "4h", "1/3", "2/3", 0.1732]], "relaxed_in": "r²SCAN", "starting_structure": "a measured one from the Crystallography Open Database"}, "values": {"lines_allowed_by_symmetry": 15, "strongest_line_cm-1": 809, "strongest_line_percent_of_area": 63, "strongest_line_efficiency_1e-9_per_cm_per_sr": 85, "total_efficiency_1e-9_per_cm_per_sr": 140, "lines": [{"frequency_cm-1": 189, "symmetry": "E″", "area_percent_of_strongest": 2, "kinetic_energy_and_motion": "Na 89%"}, {"frequency_cm-1": 190, "symmetry": "E′", "area_percent_of_strongest": 3, "kinetic_energy_and_motion": "Na 95%"}, {"frequency_cm-1": 196, "symmetry": "A1′", "area_percent_of_strongest": 4, "kinetic_energy_and_motion": "Na 100%"}, {"frequency_cm-1": 199, "symmetry": "E″", "area_percent_of_strongest": 2, "kinetic_energy_and_motion": "Na 87%"}, {"frequency_cm-1": 230, "symmetry": "E′", "area_percent_of_strongest": "<1", "kinetic_energy_and_motion": "Na 73%, O 27%"}, {"frequency_cm-1": 231, "symmetry": "E′", "area_percent_of_strongest": 1, "kinetic_energy_and_motion": "Na 88%"}, {"frequency_cm-1": 240, "symmetry": "E″", "area_percent_of_strongest": "<1", "kinetic_energy_and_motion": "O 92%; turns O₂ groups"}, {"frequency_cm-1": 293, "symmetry": "E′", "area_percent_of_strongest": "<1", "kinetic_energy_and_motion": "O 86%; shifts O₂ groups"}, {"frequency_cm-1": 295, "symmetry": "A1′", "area_percent_of_strongest": "<1", "kinetic_energy_and_motion": "Na 100%"}, {"frequency_cm-1": 299, "symmetry": "E″", "area_percent_of_strongest": 3, "kinetic_energy_and_motion": "O 94%; turns O₂ groups"}, {"frequency_cm-1": 318, "symmetry": "E′", "area_percent_of_strongest": "<1", "kinetic_energy_and_motion": "O 67%, Na 33%; shifts O₂ groups"}, {"frequency_cm-1": 326, "symmetry": "E″", "area_percent_of_strongest": "<1", "kinetic_energy_and_motion": "O 90%; turns O₂ groups"}, {"frequency_cm-1": 340, "symmetry": "E′", "area_percent_of_strongest": "<1", "kinetic_energy_and_motion": "O 61%, Na 39%; shifts O₂ groups"}, {"frequency_cm-1": 809, "symmetry": "A1′", "area_percent_of_strongest": 100, "kinetic_energy_and_motion": "O 100%; stretches O–O"}, {"frequency_cm-1": 861, "symmetry": "A1′", "area_percent_of_strongest": 43, "kinetic_energy_and_motion": "O 100%; stretches O–O"}], "optical_modes_by_where_symmetry_allows_them": {"Raman": "4A1′ + 5E″", "infrared": "3A2″", "Raman and infrared": "6E′", "neither Raman nor infrared": "A1″ + 3A2′"}, "mean_electronic_permittivity": 2.36}, "measured": ["The measured highest Raman-active phonon that isn't an LO mode is 793 cm⁻¹, by Raman spectroscopy, on a powder (Gerbig, thesis, 2014).", "A measured frequency includes anharmonicity, which a harmonic one leaves out, and a mode that the measurement doesn't see can lie higher."], "ground_state": {"method": "r²SCAN", "program": "dft", "energy_above_hull_meV_per_atom": 0, "magnetic_order": "none"}, "notes_on_the_results": {"notes": ["In the vibration at 809 cm⁻¹, with the largest move of an atom taken as 0.1 Å, the first-order changes of length include 0.00 to +0.20 Å for O–O (1.52 to 1.54 Å long) and −0.06 to +0.03 Å for Na–O (2.29 to 2.44 Å long, and changing most at 2.44).", "For the three strongest lines, the sites with at least 15% of the kinetic energy are: O2 (100%) in the A1′ line at 809 cm⁻¹; O1 (100%) in the A1′ line at 861 cm⁻¹; Na2 (77%) and Na1 (22%) in the A1′ line at 196 cm⁻¹. An element's sites are numbered in the structure's order.", "With a least direct gap of only 2.94 eV in r²SCAN, the Raman strengths are rough, and in our test a gap of 1.2 eV gave ZnO the wrong strongest line. They grow fast as a gap narrows, so any error in the gap shows in them, and a laser of 2.33 eV that is near the real gap, or above it, gives other strengths, by resonance."]}, "run_times": {"this_property": ["r²SCAN DFPT Γ-point phonons, permittivity and Born charges with their ground state (12 atoms, 150 k-points, further k-points of its own for the field's response): 34 s on 16 vCPUs (AMD EPYC).", "r²SCAN DFPT Raman tensors and χ⁽²⁾ with their ground state (12 atoms, 80 k-points, further k-points of its own for the field's response): 33 s on 16 vCPUs (Intel Xeon).", "Together these used 18 vCPU-minutes."]}}